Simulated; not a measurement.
{"material": "amorphous SiO₂/largely crystalline HfO₂ with an oxide layer of 75% Dy and 25% Rb", "family": "dipole layers between amorphous silica and largely crystalline hafnia", "design": {"dopant": "Rb", "codopant": "Dy", "share": 75}, "added_cations_1e14_per_cm2": {"Dy": 5.44, "Rb": 1.81}, "method": "Learned potentials made this structure. NEP89 quenched the two films, and PET-MAD relaxed them, and then, with every mass set to 25 u, melted the middle of the stack at 5000 K, held it at 3200 K for 4.5 ps, cooled it to 1400 K in 9 ps and then to 100 K, and relaxed it. r²SCAN in our DFT code at 500 eV (PAW, Γ point, dipole correction) then relaxed it for up to 12 steps, towards 0.12 eV/Å. Atoms tagged 0 stayed where the potentials put them, and those tagged 2 moved as one body. The undoped stacks' and crystalline oxides' values were calculated beforehand in our DFT code, with the same PAW files. A threshold shift is the vacuum step of a blank, which is the same stack with a layer of HfO₂, less this stack's. The learned potential is poor for open 4f shells, so it melted Y in place of Dy, and only the DFT relaxation tells the two apart. There Dy is trivalent, with its 4f electrons held in the core, so their levels are left out of the gap.", "check_against_measurements": {"summary": "This method missed its check against measured shifts twice. At first, against the stack with no layer, only three of La, Al, Y, Mg and Sc had the right sign, where four were asked. The blank was brought in after that, and Ti, Ta, Sr and three lanthanides were tried, the last with Y standing in for them in the melt. Differences between layers were then 0.32 V off (root mean square), where 0.25 was allowed and predicting no change gives 0.44. Against the blank, ten of the 11 shifts were too negative, and two of the three measured as positive weren't reproduced. The most negative shift was about twice the largest reported for it, and for the four new elements with negative measured shifts, differences were no better than predicting none. So the check supports a large change's direction, and not its size. Most measured doses are unknown, and two values are inferred from abstracts. The other elements, and the gap, thickness and energy, are unchecked.", "properties": {"threshold shift": {"bar": "missed, with differences between layers 0.32 V off, where 0.25 was allowed and predicting no change gives 0.44, and two of three measured positive shifts not reproduced", "least_change_taken_as_resolved": "0.75 V"}}}, "limits": "There is no silicon channel, gate metal or fixed charge, and the layer was put at the interface by hand. The potentials have no explicit long-range electrostatics. PET-MAD's energies favour large dipoles more than r²SCAN's do, so it probably exaggerates differences between layers. The slab's free faces can set its gap. The melt's height is fixed by an assumed volume for each oxide, which the added thickness mostly repeats.", "caution": "Some of these results are doubtful; see the notes after them.", "zero_of_the_shifts": "The blank only adds HfO₂ to HfO₂, which should shift nothing, yet its vacuum step lies 0.26 ± 0.05 V from that of the stack with no layer, for an unknown cause. So the zero of these shifts is unsure by about that much, and those from the blank were mostly more negative than the measured ones.", "cells": 127, "threshold_shift_V": {"mean": -0.789, "standard_error": 0.092}, "added_thickness_angstrom": {"mean": 2.646, "standard_error": 0.027}, "slab_gap_r2SCAN_plus_HSE06_opening_eV": {"mean": 4.768, "standard_error": 0.057}, "energy_per_cation_from_crystalline_oxide_eV": {"mean": -0.557, "standard_error": 0.035}, "single_cells_shifts_V": [-0.31, -1.29, -1.03, -3.27, -1.54, -0.86, 0.01, -0.09, -1.15, -1.66, -0.37, -2.96, 0.5, -0.21, -1.31, -0.41, -2.17, -0.03, -0.6, 1.59, -0.21, -1.19, -0.03, -1.54, 0.32, -1.74, -0.73, 0.13, -1.3, 0.53, -0.79, -1.31, -0.59, -0.64, -1.93, -1.03, -1.12, -0.22, -3.05, -0.51, 0.08, -0.89, 0.18, -0.48, -2.74, -0.09, 1.27, -1.59, -0.64, 0.7, -1.58, -1.73, -0.3, 0.99, -1.49, -1.37, -1.11, 0.76, 0.19, -0.29, -3.34, 0.42, -0.55, -0.77, 0.22, -1.34, -1.03, -0.43, -0.23, -1.16, 1.37, 0.35, -0.55, 0.09, -1.36, -0.31, -2.47, -2.38, -0.05, -0.46, 1.02, -2.35, -2.02, 0.72, -1.78, -3.19, 0.34, -3.0, -2.06, 0.12, -1.24, 0.2, -0.39, -0.62, -1.36, -1.5, -1.34, -1.43, -0.82, -1.01, -0.84, -0.77, -0.38, -1.86, -1.22, -1.43, -0.76, -2.67, -0.69, 0.33, -1.1, -1.2, -2.09, 0.03, -0.27, -0.12, -1.94, -0.28, -2.33, -0.74, 0.89, -0.53, -1.29, 0.87, -0.14, -0.75, 1.04], "report": "Means over 127 cells, each ± its standard error. Learned potentials melted, quenched and relaxed them, and r²SCAN relaxed their middles further.\nLeft out: 1 because an atom of the melt reached an outer face.\nThreshold shift from the blank: −0.79 ± 0.09 V. Single cells scatter by 1.04 V, with quartiles of −1.37, −0.74 and −0.09 V.\nThat is a dipole of −0.29 ± 0.03 D for each added cation, counted positive where the hafnia's side is positive.\nFrom the stack with no layer, the shift would be −0.52 ± 0.09 V. The check against measurements didn't settle which zero is better.\nFormal ionic charges on the same atoms, with no electronic screening, would give −0.74 ± 0.33 V from the blank.\nIn 4 of the cells, HSE06 at fixed atoms moves the shift by −0.04 ± 0.02 V. That isn't included.\nMeasured with Dy alone, in other stacks: about −0.25 V from a 1 nm cap, of which an unknown share reached the interface (Van Elshocht et al., Journal of Vacuum Science and Technology B 27, 209, 2009).\nNo measured shift was compared for Rb.\nDy: effective coordination number 5.2, with Dy–O bonds of 2.25 Å. Of its oxygens, 43% also bind Si and 60% Hf. Its depths have a standard deviation of 2.0 Å.\nRb: effective coordination number 6.5, with Rb–O bonds of 2.99 Å. Of its oxygens, 70% also bind Si and 36% Hf. Its depths have a standard deviation of 2.2 Å.\nAgainst the stack with no layer, Si–O–Si bridges change by −1.6 ± 0.2 a cell, and oxygens on just one Si by +3.3 ± 0.4. Against the blank, whose HfO₂ itself opens about two bridges, they change by +0.5 ± 0.2 and −0.8 ± 0.4.\nThickness added to the stack with no layer: +2.65 ± 0.03 Å. The melt was held 2.74 Å taller, by an assumed 37.8 Å³ for each added cation with its oxygen, so this thickness mostly repeats an input.\nGap of the whole slab: 4.77 ± 0.06 eV, against 5.09 in the blank. It is r²SCAN's mean of 3.77 eV, plus the 1.00 eV that HSE06 adds in 4 of the cells.\nIn r²SCAN the highest filled state lies 94% on O, with 25% in the two unmelted outer layers. In r²SCAN the lowest empty state lies 51% on O, 33% on Hf, 9% on Si, with 62% in the two unmelted outer layers. A state's shares are as our DFT code divides it among the atoms, and another division would give other shares.\nEnergy to take in a cation from Dy₂O₃ (space group 206, relaxed in r²SCAN in VASP) and Rb₂O (space group 225, relaxed in r²SCAN in VASP): −0.56 ± 0.03 eV. It includes what the fast quench leaves in the glass.\nThe learned potential is poor for open 4f shells, so it melted Y in place of Dy, and only the DFT relaxation tells the two apart. There Dy is trivalent, with its 4f electrons held in the core, so their levels are left out of the gap.\nr²SCAN's root mean square force on the melted atoms was 0.23 eV/Å before it relaxed them. The largest force left in a cell has a median of 0.10 eV/Å, and is at most 2.38.", "notes_on_the_results": {"known_limit": "Where our DFT code holds a lanthanide's 4f shell in the core, it uses pslibrary's PAW files with an added f projector. That projector was set by agreement with VASP, so a repeat in VASP isn't wholly independent. "}, "run_times": ["melt and quench of 2 cells with the learned potential PET-MAD, 64 runs (162 atoms): 2,013 to 7,165 s each on 4 vCPUs (AMD EPYC, Intel Xeon).", "r²SCAN relaxation in our DFT code, 127 runs (162 atoms): 134 to 1,082 s each on 16 vCPUs (AMD EPYC, Intel Xeon).", "HSE06 single point in our DFT code, 4 runs (162 atoms): 441 to 840 s each on 16 vCPUs (AMD EPYC, Intel Xeon)."]}